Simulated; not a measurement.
{"formula": "Sc3MgO", "space_group": "Cm", "property": "orbital make-up of the electronic states", "method": {"name": "r²SCAN, with Löwdin's projections of the states", "program": "our DFT code", "known_error": "In our tests on 61 crystals, our DFT code and VASP agreed within 0.05 eV on a centre and 1 point on a share nine times in ten, but another choice of orbitals often changes a share by 10 to 60% of itself, and typically moves a centre by 0.1 eV, or by 0.3 for an early metal's d and 0.7 for a metal's p."}, "notes": ["Our DFT code projects the states on free atoms' orbitals, made orthogonal by Löwdin's method, and our own script averages over energy, so counts and shares are approximate.", "A shell's centre is the mean energy of the middle 80% of its filled states, over all its element's atoms, and its marks are the means around their 10% and 90% points. Its count includes its share of the bonds, so a formally empty shell has one too.", "What a shell has below the lowest energy that is counted, as in the 2s bands of N, O and F, is left out, so its count can be short.", "Energies are from the Fermi level, and states are counted down to −12 eV. A shell may have gaps between its marks, so its centre is a mean and needn't be a level. Weight in a distant band can pull a mark far out, and the centre too.", "Densities of states are of both spins, and are converged to about 5%, except beside narrow peaks and in dips. Those at the Fermi level are averaged over about 0.1 eV, so beside a steep edge they take in its tail.", "The rest of the states lies in shells that aren't named, such as most elements' outer s, or in no orbital, as between the atoms. Most metals' empty p shells aren't projected on, so their neighbours' counts and shares take in part of that weight.", "The d shell of Sc is wide enough to take in part of the neighbours' states, so its weight in the filled states and at the Fermi level can be too high."], "caution": "The crystal's structure or ground state is in some doubt; see the notes after the results.", "structure": {"cell": {"a": 10.578, "b": 6.518, "c": 7.735, "beta": 132.57}, "sites": [["Sc", "2a", 0, 0, 0], ["Sc", "2a", 0.0794, 0, 0.6494], ["Sc", "4b", 0.2336, 0.2527, 0.4835], ["Sc", "4b", 0.3357, 0.2528, 0.1648], ["Mg", "2a", 0.5037, 0, 0.9944], ["Mg", "2a", 0.5735, 0, 0.6536], ["O", "2a", 0.0336, 0, 0.3238], ["O", "2a", 0.1865, 0, 0.9856]], "relaxed_in": "r²SCAN", "starting_structure": "a calculated one from the Alexandria database"}, "values": {"filled_shells": {"Sc 3d": {"electrons_per_atom": 1.9, "centre_eV": -1.37, "lower_mark_eV": -5.8, "upper_mark_eV": -0.2}, "O 2p": {"electrons_per_atom": 4.9, "centre_eV": -6.34, "lower_mark_eV": -6.9, "upper_mark_eV": -5.6}}, "states_at_the_fermi_level_per_eV_per_atom": 0.64, "mean_states_per_eV_per_atom_in_ranges_from_the_fermi_level": {"−1.5 to 0 eV": 0.72, "−0.3 to 0 eV": 0.79, "0 to 0.3 eV": 0.74, "0 to 1.5 eV": 0.84}, "shares_at_the_fermi_level_percent": {"Sc 3d": 84, "O 2p": 1, "the rest": 15}, "states_at_the_fermi_level_per_eV_per_atom_of_its_element": {"Sc 3d": 0.89, "O 2p": 0.036}}, "ground_state": {"method": "r²SCAN", "program": "our DFT code", "energy_above_hull_meV_per_atom": 56, "magnetic_order": "ferromagnetic", "kind_of_order_is_decided_in_this_method": false}, "notes_on_the_results": {"notes": ["Within 1.5 eV of the Fermi level the density of states, per eV and atom and averaged over about 0.1 eV, is highest (1.09) at the upper end of that range. Within 1.5 eV of the Fermi level it is lowest (0.45) at the lower end of that range.", "The remaining notes are on the crystal's structure and ground state.", "The crystal lies 56 meV per atom above another structure of this formula, one from OQMD in space group Pm-3m.", "The magnetic order is undecided, since the lowest states are too close to rank with confidence. DFT often gives a metal weak moments that the real one lacks, so this one's may not be real."]}, "run_times": {"this_property": ["Our DFT code, r²SCAN single point with density of states (10 atoms, 7×7×7 k-mesh, 13×13×13 k-mesh for the density of states, spin-polarised): 6.5 min on 16 vCPUs (Intel Xeon)."]}}